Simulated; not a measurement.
{"formula": "Ba6SrZr(BO3)6", "space_group": "R-3", "property": "point defect", "of": {"defect": "K on Ba's site"}, "method": {"name": "HSE06 supercell at one k-point, with the atoms held where r²SCAN left them after a search in PBEsol, and corrected for its size", "program": "VASP 6.6.1, with our DFT code for the band gap and the permittivities, and pydefect 0.10.1 for the correction", "known_error": "Only two deep acceptors' levels were checked, which were 0.06 and 0.13 eV deeper than measured; it binds localised holes less deeply than our study in r²SCAN, by up to 2 eV in the widest gaps."}, "notes": ["Charges from +1 to −1 were calculated, in a supercell of 64 atoms whose images lie 9.9 Å apart. There, at one mean-value k-point, away from Γ, VASP relaxed eight defect structures with PBEsol, and then, with r²SCAN, the best at each charge that the defect held. A relaxation stops, often at its first step in the second functional, once it is predicted to gain under 4 meV more in the first or 8 meV in the second, and that gain is counted. One that runs out of steps may have up to 50 meV left. The size correction (after Kumagai and Oba) uses a static permittivity of 11.6 to 12.1 by axis.", "Only the nearest neighbours are listed, so longer bonds may be left out.", "The remaining notes are on the crystal's structure and ground state.", "The gap in r²SCAN is typically 20 to 30% too narrow, by our tests."], "caution": "Some of these results are doubtful; see the notes after them.", "structure": {"cell": {"a": 12.982, "c": 9.627}, "sites": [["Ba", "18f", 0.0371, 0.4678, 0.3092], ["Sr", "3a", 0, 0, 0], ["Zr", "3b", 0, 0, 0.5], ["B", "18f", 0.0596, 0.1925, 0.2433], ["O", "18f", 0.0092, 0.2575, 0.1995], ["O", "18f", 0.0377, 0.8692, 0.1605], ["O", "18f", 0.0423, 0.1517, 0.3822]], "relaxed_in": "r²SCAN", "starting_structure": "a calculated one from the Materials Cloud three-dimensional crystals database, as copied in the data set Massive Atomic Diversity"}, "values": {"host_band_gap_eV": 5.88, "stable_charges": [0, -1], "further_charges_may_be_stable": true, "transition_levels": [{"charges": "0/-1", "above_valence_band_eV": 0.72, "below_conduction_band_eV": 5.16}]}, "ground_state": {"method": "r²SCAN", "program": "our DFT code", "energy_above_hull_meV_per_atom": 0, "magnetic_order": "none"}, "notes_on_the_results": {"notes": ["VASP then ran HSE06 on two of the defect's structures and on the perfect cell, with the atoms held. Those are the states that were stable in r²SCAN or might become so, and the hybrid hasn't tested any other charge. The valence-band top is the perfect cell's highest level, moved by r²SCAN's step from its k-point to the true top, and the gap of 5.9 eV is HSE06's by our DFT code.", "As the Fermi level rises through the gap, the defect's charge goes from 0 to −1. (0/−1) lies 0.72 eV above the valence-band top and 5.16 eV below the conduction-band bottom. No positive state was found to be stable in the gap (but no starting structure put a second hole into the first one's distortion).", "Counting from the valence-band top, the study from r²SCAN's energies, in the same gap, has (0/−1) at 1.43 eV. That study's energy at a charge of 0 isn't plain r²SCAN's, whose self-interaction tends to spread a carrier. The trapped hole's energy is taken from its orbital, as calculated in the same structure without that carrier.", "At a charge of −1, it has 9 O at 2.65 to 3.21 Å and 3 B at 3.17 Å, where Ba had 9 O at 2.62 to 3.06 Å and 3 B at 3.12 to 3.22 Å. At a charge of 0, with one unpaired electron and 90% of the atoms' spin on two O, it has 9 O at 2.69 to 3.13 Å and 3 B at 3.13 to 3.30 Å, where Ba had 9 O at 2.62 to 3.06 Å and 3 B at 3.12 to 3.22 Å.", "With self-interaction taken out, the study in r²SCAN traps a hole 1.43 eV from the valence-band top, at a charge of 0. Methods can differ by half an eV or more on such a carrier, even on one structure.", "HSE06 often makes so wide a gap too narrow, by a few tenths of an eV or, in the widest, by over 2 eV, so levels may lie further from one edge or both than is given, and one just inside the true gap may be missed."]}, "run_times": {"this_property": ["Our DFT code, r²SCAN single point (32 atoms, 3×3×3 k-mesh): 8 s on 4 vCPUs (AMD EPYC).", "Our DFT code, HSE06 single point with band energies (32 atoms, 3×3×3 k-mesh, bands at 2 k-points): 2.4 min on 16 vCPUs (AMD EPYC).", "Our DFT code, r²SCAN single point with band energies (32 atoms, 54 k-points, bands at 4 k-points): 21 s on 4 vCPUs (Intel Xeon 6975P-C).", "Our DFT code, r²SCAN DFPT Γ-point phonons, permittivity and Born charges with their ground state (32 atoms, 3×3×3 k-mesh, further k-points of its own for the field's response): 65 s on 16 vCPUs (AMD EPYC).", "pydefect, finite-size charge corrections, 18 runs: 2 to 4 s each on 4 vCPUs, summing to 52 s.", "Its runs, timed or not, include those on the perfect crystal, and the semilocal search for the defect's structures."]}}